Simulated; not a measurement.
{"formula": "NaF", "space_group": "Fm-3m", "property": "the optical frequencies, with the atoms that move in each", "method": {"name": "lattice dynamics at Γ, starting from the crystal as relaxed in BLYP", "program": "our DFT code", "run_in": "BLYP", "as_run": ["Our DFT code calculated the vibrations at Γ by perturbation theory in BLYP, for the relaxed crystal."], "in_general": "The harmonic frequencies at the zone centre of the primitive cell are calculated in the ground state's own method and magnetic order, for a metal or an insulator. They leave out the longitudinal shift, anharmonicity and the rest of the zone, so they can't show that a crystal is stable. Against 15 or more crystals' measurements, r²SCAN's and HSE06's highest frequency was typically 2 or 3% off, more if soft. Our DFT code gives the force constants, or VASP the forces on displaced atoms, from which our own scripts take them. The scripts impose the crystal's symmetry and the acoustic sum rule, and find the modes."}, "notes": ["Our DFT code calculated the vibrations at Γ by perturbation theory in BLYP, for the relaxed crystal."], "structure": {"cell": {"a": 4.714}, "sites": [["Na", "4a", 0, 0, 0], ["F", "4b", 0.5, 0.5, 0.5]], "relaxed_in": "BLYP", "starting_structure": "a measured one from the Crystallography Open Database"}, "values": {"lowest_optical_vibration_at_Γ_in_cm⁻¹": 221, "highest_vibration_at_Γ_without_the_longitudinal_shift_in_cm⁻¹": 221}, "notes_on_the_results": {"notes": ["Optical vibrations at Γ in cm⁻¹: 221 (×3). Its kinetic energy is 55% F and 45% Na. In a polar crystal these are the transverse frequencies.", "Each element's frequency in cm⁻¹, if one of its atoms moved in every primitive cell, all in step, with the other atoms held, as a root mean square over sites and directions: Na 149 and F 164. That leaves out the forces between an atom and its own copies, the nearest 3.3 Å away, so an atom that moved alone could be far faster. The root mean square of all the frequencies at Γ, with the three acoustic ones as zero, is 156 cm⁻¹."]}, "run_times": {"this_calculation": ["Our DFT code, BLYP DFPT Γ-point phonons with their ground state (2 atoms, 7×7×7 k-mesh): 1 s on 4 vCPUs (Intel Xeon)."]}}